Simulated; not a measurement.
{"formula": "LiAuSb", "space_group": "F-43m", "property": "orbital make-up of the electronic states", "method": {"name": "r²SCAN, with Löwdin's projections of the states", "program": "our DFT code", "known_error": "In our tests on 61 crystals, our DFT code and VASP agreed within 0.05 eV on a centre and 1 point on a share nine times in ten, but another choice of orbitals often changes a share by 10 to 60% of itself, and typically moves a centre by 0.1 eV, or by 0.3 for an early metal's d and 0.7 for a metal's p."}, "notes": ["Our DFT code projects the states on free atoms' orbitals, made orthogonal by Löwdin's method, and our own script averages over energy, so counts and shares are approximate.", "A shell's centre is the mean energy of the middle 80% of its filled states, over all its element's atoms, and its marks are the means around their 10% and 90% points. Its count includes its share of the bonds, so a formally empty shell has one too.", "Energies are from the Fermi level, and states are counted down to −12 eV, or −17 for Sb 5s and Sb 5p. A shell may have gaps between its marks, so its centre is a mean and needn't be a level. Weight in a distant band can pull a mark far out, and the centre too.", "Densities of states are of both spins, and are converged to about 5%, except beside narrow peaks and in dips. Those at the Fermi level are averaged over about 0.1 eV, so beside a steep edge they take in its tail.", "The rest of the states lies in shells that aren't named, such as most elements' outer s, or in no orbital, as between the atoms. Most metals' empty p shells aren't projected on, so their neighbours' counts and shares take in part of that weight.", "These states are calculated without spin–orbit coupling, which would split Au 5d and Sb 5p."], "caution": "The crystal's structure or ground state is in some doubt; see the notes after the results.", "structure": {"cell": {"a": 6.374}, "sites": [["Li", "4a", 0, 0, 0], ["Au", "4b", 0.5, 0.5, 0.5], ["Sb", "4c", 0.25, 0.25, 0.25]], "relaxed_in": "r²SCAN", "starting_structure": "a calculated one from the Materials Project"}, "values": {"filled_shells": {"Au 5d": {"electrons_per_atom": 9.7, "centre_eV": -4.5, "lower_mark_eV": -5.3, "upper_mark_eV": -2.8}, "Sb 5s": {"electrons_per_atom": 1.7, "centre_eV": -9.54, "lower_mark_eV": -10.5, "upper_mark_eV": -3.7}, "Sb 5p": {"electrons_per_atom": 4.0, "centre_eV": -2.86, "lower_mark_eV": -5.4, "upper_mark_eV": -0.4}}, "states_at_the_fermi_level_per_eV_per_atom": 0.4, "mean_states_per_eV_per_atom_in_ranges_from_the_fermi_level": {"−1.5 to 0 eV": 0.49, "−0.3 to 0 eV": 0.43, "0 to 0.3 eV": 0.4, "0 to 1.5 eV": 0.21}, "shares_at_the_fermi_level_percent": {"Sb 5p": 70, "Au 5d": 17, "Sb 5s": 2, "the rest": 11}, "states_at_the_fermi_level_per_eV_per_atom_of_its_element": {"Au 5d": 0.21, "Sb 5s": 0.025, "Sb 5p": 0.84}}, "ground_state": {"method": "r²SCAN", "program": "our DFT code", "energy_above_hull_meV_per_atom": 157, "magnetic_order": "none"}, "notes_on_the_results": {"notes": ["Within 1.5 eV of the Fermi level the density of states, per eV and atom and averaged over about 0.1 eV, is highest (0.55) at −1.40 eV. It stays above half of that from −2.48 to +0.42 eV, which reaches beyond those 1.5 eV. Within 1.5 eV of the Fermi level it is lowest (0.061) at the upper end of that range.", "The remaining notes are on the crystal's structure and ground state.", "The crystal lies 157 meV per atom above another structure of this formula, one from Alexandria in space group F-43m too but with its atoms arranged differently."]}, "run_times": {"this_property": ["Our DFT code, r²SCAN single point with density of states (3 atoms, 10×10×10 k-mesh, 18×18×18 k-mesh for the density of states): 12 s on 4 vCPUs (AMD EPYC)."]}}